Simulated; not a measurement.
{"formula": "BaCaBiH", "space_group": "P4/nmm", "property": "Bader charges", "method": {"name": "r²SCAN+rVV10, with Bader's analysis of the density", "program": "our DFT code", "known_error": "In our tests on over 100 crystals, our DFT code's and VASP's mean charges of an element differed by 0.01 e in the median, and by about 0.3 e at most, in perchlorates, where our DFT code's match a calculation with all the electrons."}, "notes": ["A Bader charge is not an oxidation state: in a salt it's usually smaller, and in an alloy it also counts how the atoms share the space.", "Our own script averages the atoms' charges, and gives any maximum of the density on a bond between two like atoms of a non-metal or metalloid to those atoms.", "The values leave out spin–orbit coupling.", "The remaining notes are on the crystal's structure and ground state.", "Without spin–orbit coupling, the gap in r²SCAN+rVV10 of a compound of Pb, Bi or Po can be far wider than the real one, as it is in PbTe and Bi₂Te₃.", "With spin–orbit coupling a gap in r²SCAN+rVV10 is usually too narrow, so it needn't be nearer the real one than the gap without."], "values": {"mean_charges_e": {"Ba": 1.38, "Ca": 1.31, "Bi": -1.95, "H": -0.73}, "mean_basin_volumes_Å3": {"Ba": 30.1, "Ca": 16.6, "Bi": 59.4, "H": 13.6}}, "structure": {"origin_choice": 2, "cell": {"a": 5.023, "c": 9.494}, "sites": [["Ba", "2c", 0.25, 0.25, 0.387], ["Ca", "2a", 0.75, 0.25, 0], ["Bi", "2c", 0.25, 0.25, 0.7946], ["H", "2b", 0.75, 0.25, 0.5]], "relaxed_in": "r²SCAN+rVV10", "starting_structure": "a calculated one from the Alexandria database"}, "ground_state": {"method": "r²SCAN+rVV10", "program": "our DFT code", "energy_above_hull_meV_per_atom": 77, "magnetic_order": "none"}, "run_times": {"this_property": ["Our DFT code, r²SCAN+rVV10 single point with Bader charges (8 atoms, 192 k-points): 9 s on 4 vCPUs (AMD EPYC)."]}}